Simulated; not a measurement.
{"series": "Loss of CO from W(CO)5Z (Z neutral) as a neutral molecule, in the gas", "what_changes": "the ligand Z, which stays", "about": "These values are gathered from the members' own records, and the series may have further members that aren't given here. A pair of members is compared in the methods that have both. The methods disagree on it if two put it in opposite orders, each by more than any stated margin, and it's otherwise too close to tell if one is within that margin. Signs are counted likewise. A percentage is null where the mean size is within the margin. Agreement between methods doesn't show that they're right.", "quantities": [{"quantity": "the reaction's enthalpy at 298 K, in kJ/mol", "methods_and_checks": ["Single points, in Gaussian bases, on PBE0-D3(BJ) structures, with shared vibrational and spin–orbit terms. CCSD(T) is in a triple-zeta basis, with MP2's correction to quadruple zeta. A member may never have been made. The check that follows covers only the members that are marked as within it. On 25 measured binding enthalpies of neutral ligands (mostly CO on transition metals, and amines and ethers on group 13), ωB97M-V is off by a mean of 13 kJ/mol (12%), and misses the marks that were set beforehand."], "members": [{"member": "W(C2H4)(CO)5 (Z = C2H4, ethylene)", "note": "It's within the check.", "ωB97M-V": 149.2, "PBE0-D3(BJ)": 162.8, "r²SCAN-D4": 167.1, "ωB97M(2)": 164.2, "CCSD(T)": 153.3}, {"member": "W(vtms)(CO)5 (Z = vtms, vinyltrimethylsilane)", "note": "It's within the check.", "ωB97M-V": 124.9, "PBE0-D3(BJ)": 142.1, "r²SCAN-D4": 147.8, "ωB97M(2)": 130.5, "CCSD(T)": 125.2}, {"member": "W(C2Me2)(CO)5 (Z = C2Me2, 2-butyne)", "note": "It's within the check.", "ωB97M-V": 63.5, "PBE0-D3(BJ)": 84.5, "r²SCAN-D4": 95.1, "ωB97M(2)": 81.1, "CCSD(T)": 76.7}, {"member": "W(CO)5(N2) (Z = N2, dinitrogen)", "note": "It's within the check.", "ωB97M-V": 179.1, "PBE0-D3(BJ)": 194.2, "r²SCAN-D4": 195.2, "ωB97M(2)": 190.3, "CCSD(T)": 178.4}, {"member": "W(CO)5(CNMe) (Z = CNMe, methyl isocyanide)", "note": "It's within the check.", "ωB97M-V": 182.4, "PBE0-D3(BJ)": 198.0, "r²SCAN-D4": 198.6, "ωB97M(2)": 193.2, "CCSD(T)": 180.8}, {"member": "W(CO)5(PF3) (Z = PF3, trifluorophosphine)", "note": "It's within the check.", "ωB97M-V": 187.6, "PBE0-D3(BJ)": 203.5, "r²SCAN-D4": 204.4, "ωB97M(2)": 198.9, "CCSD(T)": 186.5}, {"member": "W(CO)5(PH3) (Z = PH3, phosphine)", "note": "It's within the check.", "ωB97M-V": 185.3, "PBE0-D3(BJ)": 202.2, "r²SCAN-D4": 203.3, "ωB97M(2)": 196.3, "CCSD(T)": 183.8}, {"member": "W(CO)5(PMe3) (Z = PMe3, trimethylphosphine)", "note": "It's within the check.", "ωB97M-V": 188.6, "PBE0-D3(BJ)": 205.4, "r²SCAN-D4": 207.4, "ωB97M(2)": 199.0, "CCSD(T)": 186.4}, {"member": "W(CO)5(PEt3) (Z = PEt3, triethylphosphine)", "note": "It's within the check.", "ωB97M-V": 181.4, "PBE0-D3(BJ)": 199.5, "r²SCAN-D4": 202.2, "ωB97M(2)": 187.4, "CCSD(T)": 179.3}, {"member": "W(CO)5(NH3) (Z = NH3, ammine)", "note": "It's within the check.", "ωB97M-V": 166.3, "PBE0-D3(BJ)": 186.2, "r²SCAN-D4": 191.2, "ωB97M(2)": 177.5, "CCSD(T)": 165.4}, {"member": "W(CO)5(NMe3) (Z = NMe3, trimethylamine)", "note": "It's within the check.", "ωB97M-V": 161.9, "PBE0-D3(BJ)": 179.1, "r²SCAN-D4": 183.7, "ωB97M(2)": 172.1, "CCSD(T)": 160.8}, {"member": "W(CO)5(py) (Z = py, pyridine)", "note": "It's within the check.", "ωB97M-V": 166.2, "PBE0-D3(BJ)": 184.3, "r²SCAN-D4": 189.1, "ωB97M(2)": 177.1, "CCSD(T)": 165.3}, {"member": "W(CO)5(NCMe) (Z = NCMe, acetonitrile)", "note": "It's within the check. ", "ωB97M-V": 169.3, "PBE0-D3(BJ)": 186.1, "r²SCAN-D4": 188.3, "ωB97M(2)": 181.0, "CCSD(T)": 169.5}, {"member": "W(CO)5(OH2) (Z = OH2, aqua)", "note": "It's within the check.", "ωB97M-V": 151.0, "PBE0-D3(BJ)": 171.1, "r²SCAN-D4": 176.7, "ωB97M(2)": 161.9, "CCSD(T)": 150.4}, {"member": "W(CO)5(thf) (Z = thf, tetrahydrofuran)", "note": "It's within the check.", "ωB97M-V": 149.0, "PBE0-D3(BJ)": 169.6, "r²SCAN-D4": 173.8, "ωB97M(2)": 158.8, "CCSD(T)": 146.9}, {"member": "W(CO)5(SMe2) (Z = SMe2, dimethyl sulfide)", "note": "It's within the check.", "ωB97M-V": 169.0, "PBE0-D3(BJ)": 185.9, "r²SCAN-D4": 188.2, "ωB97M(2)": 180.0, "CCSD(T)": 168.3}], "agreement": {"margin": 4.0, "all methods": {"on_each_member's_sign": {"agree": 16, "disagree": 0}, "on_each_pair's_order": {"agree": 101, "disagree": 1, "too_close_to_tell": 18}}, "PBE0-D3(BJ) against ωB97M-V": {"on_each_member's_sign": {"agree": 16, "disagree": 0}, "on_each_pair's_order": {"agree": 102, "disagree": 0, "too_close_to_tell": 18}, "mean_difference": 17.5, "mean_absolute_difference_as_percent_of_the_mean_size": 10.9, "mean_absolute_difference_in_changes_between_members_as_percent_of_their_mean_size": 7.7}, "r²SCAN-D4 against ωB97M-V": {"on_each_member's_sign": {"agree": 16, "disagree": 0}, "on_each_pair's_order": {"agree": 101, "disagree": 0, "too_close_to_tell": 19}, "mean_difference": 21.1, "mean_absolute_difference_as_percent_of_the_mean_size": 13.1, "mean_absolute_difference_in_changes_between_members_as_percent_of_their_mean_size": 15.5}, "ωB97M(2) against ωB97M-V": {"on_each_member's_sign": {"agree": 16, "disagree": 0}, "on_each_pair's_order": {"agree": 103, "disagree": 0, "too_close_to_tell": 17}, "mean_difference": 10.9, "mean_absolute_difference_as_percent_of_the_mean_size": 6.8, "mean_absolute_difference_in_changes_between_members_as_percent_of_their_mean_size": 9.1}, "CCSD(T) against ωB97M-V": {"on_each_member's_sign": {"agree": 16, "disagree": 0}, "on_each_pair's_order": {"agree": 103, "disagree": 0, "too_close_to_tell": 17}, "mean_difference": 0.144, "mean_absolute_difference_as_percent_of_the_mean_size": 1.3, "mean_absolute_difference_in_changes_between_members_as_percent_of_their_mean_size": 9.8}}}, {"quantity": "the length of the bond that breaks, in Å", "methods_and_checks": ["Relaxed in PBE0-D3(BJ), in the DFT code. On 33 measured gas-phase bond lengths, PBE0-D3(BJ) is off by a mean of 0.009 Å (0.5%), and passes the marks that were set beforehand."], "members": [{"member": "W(C2H4)(CO)5 (Z = C2H4, ethylene)", "PBE0-D3(BJ)": 2.042}, {"member": "W(vtms)(CO)5 (Z = vtms, vinyltrimethylsilane)", "PBE0-D3(BJ)": 2.042}, {"member": "W(C2Me2)(CO)5 (Z = C2Me2, 2-butyne)", "PBE0-D3(BJ)": 2.039}, {"member": "W(CO)5(N2) (Z = N2, dinitrogen)", "PBE0-D3(BJ)": 2.045}, {"member": "W(CO)5(CNMe) (Z = CNMe, methyl isocyanide)", "PBE0-D3(BJ)": 2.041}, {"member": "W(CO)5(PF3) (Z = PF3, trifluorophosphine)", "PBE0-D3(BJ)": 2.046}, {"member": "W(CO)5(PH3) (Z = PH3, phosphine)", "PBE0-D3(BJ)": 2.039}, {"member": "W(CO)5(PMe3) (Z = PMe3, trimethylphosphine)", "PBE0-D3(BJ)": 2.035}, {"member": "W(CO)5(PEt3) (Z = PEt3, triethylphosphine)", "PBE0-D3(BJ)": 2.034}, {"member": "W(CO)5(NH3) (Z = NH3, ammine)", "PBE0-D3(BJ)": 2.036}, {"member": "W(CO)5(NMe3) (Z = NMe3, trimethylamine)", "PBE0-D3(BJ)": 2.034}, {"member": "W(CO)5(py) (Z = py, pyridine)", "PBE0-D3(BJ)": 2.036}, {"member": "W(CO)5(NCMe) (Z = NCMe, acetonitrile)", "PBE0-D3(BJ)": 2.039}, {"member": "W(CO)5(OH2) (Z = OH2, aqua)", "PBE0-D3(BJ)": 2.042}, {"member": "W(CO)5(thf) (Z = thf, tetrahydrofuran)", "PBE0-D3(BJ)": 2.037}, {"member": "W(CO)5(SMe2) (Z = SMe2, dimethyl sulfide)", "PBE0-D3(BJ)": 2.042}]}]}